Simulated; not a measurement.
{"step": "CH3C* + O* → CH2C* + OH*", "face": "Rh(211)", "about": "Part of a network of reactions for the thermal atomic layer deposition of Rh on itself. The slab was cut from the crystal at rev-vdW-DF2's lattice (a = 3.811 Å), and is 8.4 Å thick, with its lowest 50% of atoms held. It has (111) terraces three atoms wide, between (100) steps. In rev-vdW-DF2's tests of this slab with Cl, CO and an adatom, a finer k-mesh than the energies' moved an energy of adsorption by up to 0.02 eV (1.3%), a wider cell (where the site was the same) by 0.006 eV (0.4%), and more held layers by 0.03 eV (1.7%), where the percentages are of those energies' mean size. The clean slab has no moment in rev-vdW-DF2, but r²SCAN+rVV10 has a magnetic state that is 2 meV an atom lower, which isn't used.", "method": "Plane-wave PAW DFT in our DFT code. rev-vdW-DF2 made the structures and vibrations, from starts that learned potentials proposed, and r²SCAN+rVV10, optB88-vdW and RPBE are single points on those structures. optB88-vdW is close kin to rev-vdW-DF2, so their agreement shows little, and RPBE has no dispersion, so it binds large fragments too weakly. A star marks what is adsorbed. Each fragment is alone in its cell on a clean face, where a film that grows is crowded and rough. Energies are electronic, with no zero-point energy unless they say so. The slab is Rh72, with its lowest 36 atoms held, in a cell of 1.07 nm² by 25 Å, with a dipole correction. Its k-mesh is 2×2 shifted for structures and 3×3 for energies, which are extrapolated from a Gaussian smearing of 0.2 eV. Each energy had a search for lower electronic states. rev-vdW-DF2's also tested for a magnet, and the other methods have spin only where it found one. Wavenumbers are with the slab held still, so by the reduced mass the stretch of a bond to one of its atoms is too low, by up to about half where that atom is much the lighter. Reactants and products are each at their lowest found, and apart, from runs that aren't among those timed here. Atoms count as bonded within 1.22 times the sum of their covalent radii plus 0.1 Å, and hollows of different stacking aren't told apart.", "search": "The learned potential PET-MAD began 18 scans and 40 guesses with the bonds half made, and refined the lowest, which it also tried at 24 other places. Another learned potential climbed from 32 copies of the lowest tops. DFT tried 2 of the lowest paths, and a lower one may exist. Moves between sites and conformers are taken to be faster than the step. One calculator jumped between all these structures, which is the likely cause of any warning on its trajectory's energy.", "known_errors": ["Against 15 barriers of small molecules on Ru, Rh, Ir and NiAl, derived from measurements (three are those of functionals that match molecular beams, one of them RPBE), the mean absolute error was 0.41 eV (46% of the mean size) in rev-vdW-DF2, 0.50 (55%) in r²SCAN+rVV10, 0.35 (39%) in optB88-vdW and 0.16 (18%) in RPBE. On average rev-vdW-DF2 put the 7 from the gas 0.56 eV (77%) too low, the 5 splittings on the surface 0.29 eV (31%) too low and the 3 recombinations 0.28 eV (22%) too high. In rev-vdW-DF2, 29 differences between them of over 0.2 eV (0.87 on average) were 58% off, and 86% had the right sign. So rev-vdW-DF2 missed our pass mark (0.2 eV and 25%, with differences under 50% off and 85% right in sign). RPBE met it. Trends between faces are barely tested. No measured case had a halogen, a precursor or a large ligand, or was on Mo or a silicide.", "A random 162 steps were searched again on PET-MAD alone, about three times as hard and from another seed. In rev-vdW-DF2 its top was over 0.1 eV lower (about 14% of a typical barrier) in 24, and that much higher in 11. Only 10 of the lower ones were converged saddles that lead to the products, and those were at most 0.5 eV lower.", "As a test of the program alone, VASP made r²SCAN+rVV10 single points on the same structures for 1099 steps of smaller fragments without spin. Its barriers differed from our DFT code's by a mean 0.004 eV (0.6% of their mean size), and by at most 0.03."], "outcome": "The top is a saddle that was converged on DFT's forces, with a negative curvature along its mode. DFT relaxations from its two sides gave the structures before and after it. Those could stop at 0.05 eV/Å, so either may be a shelf and no true minimum.", "top_above_the_reactants_eV": {"rev-vdW-DF2": 0.82, "r²SCAN+rVV10": 0.83, "optB88-vdW": 0.85, "RPBE": 1.1, "range": "0.28 eV, 31% of their mean size (0.03 eV without RPBE)"}, "reaction_energy_eV": {"rev-vdW-DF2": -0.16, "r²SCAN+rVV10": -0.32, "optB88-vdW": -0.08, "RPBE": 0.15, "range": "0.47 eV, 265% of their mean size (0.24 eV without RPBE)", "signs": "differ, but only by RPBE's"}, "rates": {"about": "By transition-state theory, at kT/h over the highest in free energy of the top and the two sides, with no tunnelling, diffusion or count of equivalent paths. Where two fragments meet, a constant is per site, and is to be multiplied by both coverages. The adsorbate's atoms vibrate harmonically on a rigid slab, with imaginary modes and those under 50 cm⁻¹ raised to that, which understates the entropy of what is loosely bound.", "°C": [200, 300, 400], "forward": {"rev-vdW-DF2_zero_point_change_to_the_top_eV": -0.16, "rev-vdW-DF2_prefactor_over_the_top_at_300_°C_per_s": "1.5e+12", "log10_rate_constant_per_s": {"rev-vdW-DF2": [5.1, 6.4, 7.3], "r²SCAN+rVV10": [5.0, 6.3, 7.2], "optB88-vdW": [4.7, 6.0, 7.0], "RPBE": [2.1, 3.9, 5.1], "range": [3.0, 2.5, 2.2], "range_without_RPBE": [0.4, 0.4, 0.3]}}, "backward": {"rev-vdW-DF2_zero_point_change_to_the_top_eV": -0.11, "rev-vdW-DF2_prefactor_over_the_top_at_300_°C_per_s": "2.6e+12", "log10_rate_constant_per_s": {"rev-vdW-DF2": [3.1, 4.8, 5.9], "r²SCAN+rVV10": [1.4, 3.3, 4.7], "optB88-vdW": [3.6, 5.2, 6.2], "RPBE": [3.5, 5.0, 6.2], "range": [2.2, 1.9, 1.5], "range_without_RPBE": [2.2, 1.9, 1.5]}}}, "in_rev-vdW-DF2": {"apart": {"CH3C*": "C to 3 Rh", "O*": "O to 2 Rh", "CH2C*": "C to 3 Rh; C to 1 Rh", "OH*": "O to 2 Rh"}, "along_the_path": {"before": {"eV_against_the_top_on_the_structures_mesh": -0.85, "parting_C2–H3_Å": 1.1, "forming_H3–O6_Å": 2.38, "bonded": "C to 3 Rh; O to 2 Rh"}, "top": {"eV_against_the_top_on_the_structures_mesh": 0.0, "parting_C2–H3_Å": 1.45, "forming_H3–O6_Å": 1.19, "bonded": "C to 3 Rh; O to 2 Rh"}, "after": {"eV_against_the_top_on_the_structures_mesh": -0.72, "parting_C2–H3_Å": 3.12, "forming_H3–O6_Å": 0.98, "bonded": "C to 3 Rh; C to 1 Rh; O to 2 Rh"}}, "at_the_top": {"bonds_to_the_slab_Å": {"C1–Rh(s)": [1.98, 2.02, 2.05], "O6–Rh(s)": [1.99, 1.99]}, "own_bonds_Å": {"C1–C2": 1.41, "C2–H4": 1.1, "C2–H5": 1.1, "H3–O6": 1.19}, "bader_charge_e": -0.81, "bader_charges_e": {"C1": -0.32, "C2": -0.15, "H3": 0.42, "H4": 0.05, "H5": 0.05, "O6": -0.86}, "work_function_eV": {"clean": 5.15, "with_it": 5.1}, "d_band_centre_of_the_bonded_atoms_when_clean_eV": -1.76, "largest_move_of_a_slab_atom_Å": 0.12, "wavenumbers_cm-1": "1380i 161 190 300 365 379 427 438 476 550 913 946 1142 1218 1266 1377 2954 3034", "structure_Å": "C1 0.00 0.00 0.33; C2 -0.30 -0.29 1.68; H3 -1.68 -0.72 1.57; H4 0.11 -1.23 2.08; H5 -0.30 0.55 2.39; O6 -2.66 -1.36 1.38; Rh(s) -0.64 -0.93 -1.34; Rh(s) -0.30 1.69 -0.64; Rh(s) 1.83 -0.07 -0.60; Rh(s) -4.10 -0.88 0.09; Rh(s) -2.05 -2.72 0.06"}}, "run_times": ["a search for a fragment's poses with the learned potential PET-MAD (77 atoms): 141 s on 16 vCPUs (AMD EPYC).", "a search for a step's saddles with the learned potential PET-MAD (78 atoms): 1,819 s on 16 vCPUs (Intel Xeon).", "rev-vdW-DF2 search for a saddle and its ends in our DFT code, with the learned potential PET-MAD choosing the steps (78 atoms): 551 s on 16 vCPUs (AMD EPYC).", "rev-vdW-DF2 relaxation of a slab in our DFT code (72 atoms): 34 s on 16 vCPUs (AMD EPYC).", "rev-vdW-DF2 single point on a slab in our DFT code, with a search for lower electronic states, 3 runs (72 to 78 atoms): 25 to 719 s each on 16 vCPUs (AMD EPYC, Intel Xeon).", "r²SCAN+rVV10 single point on a slab in our DFT code, with a search for lower electronic states, 2 runs (72 to 78 atoms): 122 to 170 s each on 16 vCPUs (AMD EPYC).", "optB88-vdW single point on a slab in our DFT code, with a search for lower electronic states, 2 runs (72 to 78 atoms): 38 to 77 s each on 16 vCPUs (AMD EPYC).", "RPBE single point on a slab in our DFT code, with a search for lower electronic states, 2 runs (72 to 78 atoms): 29 to 54 s each on 16 vCPUs (AMD EPYC).", "searches for saddles and their ends with a learned potential, and not DFT (78 atoms): 13 s on one shared H100.", "rev-vdW-DF2 force constants of an adsorbate by finite differences in our DFT code (78 atoms): 586 s on 16 vCPUs (AMD EPYC)."]}